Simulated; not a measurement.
{"formula": "KMnBi", "space_group": "P4/nmm", "property": "refractive index and optical absorption", "method": {"name": "r²SCAN+rVV10 by independent particles, moved to HSE06's gap, without excitons, local fields, phonons or spin–orbit coupling", "program": "dft", "known_error": "We have no test on magnets, and in our tests on 54 other crystals with direct gaps over 1.2 eV, it missed the refractive index measured below the gap by 3% on average."}, "notes": ["Spin–orbit coupling, which is left out, may change the gap and this spectrum.", "The onsets share the error of HSE06's gap. In our tests on 44 magnetic insulators of 3d metals, HSE06 missed the measured gap, mostly an edge of absorption, by 0.7 eV on average, and was usually too wide.", "The remaining notes are on the crystal's structure and ground state.", "The ground state's two gaps alone don't show whether spin–orbit coupling has inverted the bands.", "Without spin–orbit coupling, the gap in r²SCAN+rVV10 of a compound of Pb, Bi or Po can be far wider than the real one, as it is in PbTe and Bi₂Te₃.", "With spin–orbit coupling a gap in r²SCAN+rVV10 is usually too narrow, unless the bands are inverted, so it needn't be nearer the real one than the gap without.", "r²SCAN+rVV10 can choose the wrong magnetic order, or give one to a crystal that really has none."], "caution": "Some of these results are doubtful; see the notes after them.", "values": {"refractive_index_at_long_wavelengths": 3.03, "electronic_permittivity": 9.17, "refractive_index_at_589_nm": 3.78, "refractive_index_at_589_nm_by_polarisation": {"across c": 3.89, "along c": 3.56}, "birefringence_at_long_wavelengths": 0.239, "birefringence_at_589_nm": 0.338, "abbe_number": null, "onset_of_direct_absorption_at_1_per_μm_eV": 1.26, "onset_above_band_gap_eV": 0.06, "onset_of_direct_absorption_at_10_per_μm_eV": 1.96, "direct_absorption_at_589_nm_per_μm": 13, "efficiency_of_an_ideal_solar_cell_0.5_μm_thick_by_direct_absorption_percent": 30.7}, "structure": {"origin_choice": 2, "cell": {"a": 4.718, "c": 8.254}, "sites": [["K", "2c", 0.25, 0.25, 0.346], ["Mn", "2a", 0.75, 0.25, 0], ["Bi", "2c", 0.25, 0.25, 0.8011]], "relaxed_in": "r²SCAN+rVV10", "starting_structure": "a calculated one from the Materials Project"}, "ground_state": {"method": "r²SCAN+rVV10", "program": "dft", "energy_above_hull_meV_per_atom": 0, "magnetic_order": "antiferromagnetic"}, "notes_on_the_results": {"notes": ["Every transition is moved up by 0.28 eV, which makes the least direct gap 1.21 eV, as in HSE06. That is also its band gap, to within 0.02 eV.", "The transition across r²SCAN+rVV10's least direct gap, at Γ, is allowed: its Kane energy 2|p|²/m is 3.87 eV, as a mean over polarisations (5.8 across c and 0.00 along c). That is summed over the 2 transitions within about 0.03 eV of the lowest.", "Some polarisation reaches 1 per μm at 1.24 eV, and at 1.63 eV all of them do, a spread of 0.39 eV. By axis, it is first reached at 1.24 eV across c and 1.63 eV along c.", "Up to 8 eV, the mean ε₂, smoothed by 0.1 eV, has peaks of 13 at 3.2 eV and 7.5 at 5.8 eV.", "Light of 589 nm lies above the direct gap, so the index there is the real part of a complex one, which we haven't tested and which can change fast with the wavelength. The mean index rises by 0.1980 from 656 to 486 nm, for an Abbe number of 14.1, which doesn't count, since the crystal absorbs at or near those wavelengths.", "Sunlight (AM1.5G) offers 39.8 mA/cm² above the band gap of 1.20 eV, of which a film 500 nm thick on a mirror, with no reflection at its front, absorbs 36.7. With only the radiative loss of a perfect absorber with that gap, a film's efficiency would be 30.7%.", "In a magnet one shift for all transitions is crude, and those within an ion's own shell, which colour many such crystals, are missing. With Bi, spin–orbit coupling could lower the edge by anything from almost nothing to about 1.2 eV, and no value from this spectrum is corrected for that. If p, d or f levels of Bi form a band edge, spin–orbit coupling mixes them, which can shrink the spread between polarisations."]}, "run_times": {"this_property": ["HSE06 single point with band energies (6 atoms, 75 k-points, bands at 4 k-points, spin-polarised): 32 s on 16 vCPUs (AMD EPYC).", "HSE06 single point (6 atoms, 75 k-points, spin-polarised): 23 s on 16 vCPUs (AMD EPYC).", "r²SCAN+rVV10 single point with independent-particle optics (6 atoms, 192 k-points, 48-point k-mesh for the optics, 82 bands, k·p interpolation between the k-points, spin-polarised): 67 s on 4 vCPUs (AMD EPYC).", "r²SCAN+rVV10 single point with independent-particle optics (6 atoms, 192 k-points, 1 k-point for the optics, 21 empty bands, spin-polarised): 45 s on 4 vCPUs (AMD EPYC).", "Together these used 22 vCPU-minutes."]}}